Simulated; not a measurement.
{"formula": "AgAu4Al", "space_group": "Cmmm", "property": "Mössbauer parameters", "of": {"nucleus": "197Au"}, "method": {"name": "r²SCAN", "program": "dft", "known_error": "Those of linear gold(I) were 11 to 38% too small, and those of square-planar gold(III) up to 1.9 mm/s off, most of all where the measured one is near zero."}, "notes": ["Spin–orbit coupling is left out, which can move the gradients at and beside Au. In our tests it moved some heavy elements' by next to nothing, and Bi's in Bi₂Se₃ by over half.", "The line was fitted to shifts from −1.47 to +2.45 mm/s, so one outside that range may be further off."], "caution": "Some of these results are doubtful; see the notes after them.", "structure": {"cell": {"a": 4.271, "b": 23.513, "c": 4.301}, "sites": [["Ag", "4i", 0, 0.2905, 0], ["Au", "2a", 0, 0, 0], ["Au", "2c", 0.5, 0, 0.5], ["Au", "4i", 0, 0.1251, 0], ["Au", "4j", 0, 0.2091, 0.5], ["Au", "4j", 0, 0.3741, 0.5], ["Al", "4j", 0, 0.0649, 0.5]], "relaxed_in": "r²SCAN", "starting_structure": "a calculated one from the Alexandria database"}, "values": {"sites": {"Au1": {"isomer_shift_mm_per_s": null, "quadrupole_splitting_mm_per_s": 1.12, "Vzz_1e21_V_per_m2": 10.5, "asymmetry": 0.1, "Vzz_axis": "along a"}, "Au2": {"isomer_shift_mm_per_s": null, "quadrupole_splitting_mm_per_s": 1.05, "Vzz_1e21_V_per_m2": 9.9, "asymmetry": 0.09, "Vzz_axis": "along c"}, "Au3": {"isomer_shift_mm_per_s": null, "quadrupole_splitting_mm_per_s": 0.72, "Vzz_1e21_V_per_m2": 6.47, "asymmetry": 0.52, "Vzz_axis": "along a"}, "Au4": {"isomer_shift_mm_per_s": null, "quadrupole_splitting_mm_per_s": 0.36, "Vzz_1e21_V_per_m2": 3.36, "asymmetry": 0.33, "Vzz_axis": "along c"}, "Au5": {"isomer_shift_mm_per_s": null, "quadrupole_splitting_mm_per_s": 0.7, "Vzz_1e21_V_per_m2": 6.39, "asymmetry": 0.43, "Vzz_axis": "along c"}}}, "ground_state": {"method": "r²SCAN", "program": "dft", "energy_above_hull_meV_per_atom": 23, "magnetic_order": "none"}, "notes_on_the_results": {"notes": ["The parameters are for atoms at rest. Velocities are for the γ ray of 77.3 keV. The splitting has the sign of eQVzz, for the ground level's tabulated quadrupole moment Q of +547 mb (Stone, IAEA, INDC(NDS)-0833, 2021). A site's number counts its element's sites in the structure's order.", "At Au1 the isomer shift comes out as +2.98 mm/s.", "At Au1, a coarser mesh of k-points changes the quadrupole splitting by 0.20 mm/s.", "At Au2 the isomer shift comes out as +2.96 mm/s.", "At Au2, a coarser mesh of k-points changes the quadrupole splitting by 0.16 mm/s.", "At Au3 the isomer shift comes out as +1.89 mm/s.", "At Au3, a coarser mesh of k-points changes the quadrupole splitting by 0.13 mm/s.", "At Au4 the isomer shift comes out as +0.30 mm/s.", "At Au4, a coarser mesh of k-points changes the quadrupole splitting by 0.04 mm/s.", "At Au5 the isomer shift comes out as +1.86 mm/s.", "At Au5, a coarser mesh of k-points changes the quadrupole splitting by 0.11 mm/s.", "By Löwdin's projections in the DFT code, Au1's d orbitals hold 9.69 electrons, and dxy + dx²−y² − (dxz + dyz)/2 − dz² is −0.13, with z along the axis of Vzz; Au2's d orbitals hold 9.69 electrons, and dxy + dx²−y² − (dxz + dyz)/2 − dz² is −0.13, with z along the axis of Vzz; Au3's d orbitals hold 9.72 electrons, and dxy + dx²−y² − (dxz + dyz)/2 − dz² is −0.08, with z along the axis of Vzz. These counts move charge from anions to cations, so they compare only between sites with like neighbours, and to about 0.03 electron. A positive imbalance makes Vzz more positive, but uneven p orbitals, which aren't counted, often outweigh it.", "The isomer shift is against a source in Pt, from the density at the nucleus by a straight line that is fitted to the measured shifts of 12 sites. It misses those by nearly a fifth of their range, so the shift isn't given as a value."]}, "run_times": {"this_property": ["r²SCAN single point with electric field gradients (12 atoms, 880 k-points): 2.8 min on 4 vCPUs (Intel Xeon).", "r²SCAN single point with electric field gradients on a coarser k-mesh as a check (12 atoms, 480 k-points): 82 s on 4 vCPUs (Intel Xeon).", "r²SCAN single point (12 atoms, 480 k-points): 9 s on 16 vCPUs (AMD EPYC).", "Together these used 19 vCPU-minutes."]}}